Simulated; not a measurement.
{"formula": "MgMnFe2C", "space_group": "P4/mmm", "property": "orbital make-up of the electronic states", "method": {"name": "r²SCAN, with Löwdin's projections of the states", "program": "our DFT code", "known_error": "In our tests on 61 crystals, our DFT code and VASP agreed within 0.05 eV on a centre and 1 point on a share nine times in ten, but another choice of orbitals often changes a share by 10 to 60% of itself, and typically moves a centre by 0.1 eV, or by 0.3 for an early metal's d and 0.7 for a metal's p."}, "notes": ["Our DFT code projects the states on free atoms' orbitals, made orthogonal by Löwdin's method, and our own script averages over energy, so counts and shares are approximate.", "A shell's centre is the mean energy of the middle 80% of its filled states, over all its element's atoms, and its marks are the means around their 10% and 90% points. Its count includes its share of the bonds, so a formally empty shell has one too.", "Energies are from the Fermi level, and states are counted down to −12 eV, or −17 for C 2p. A shell may have gaps between its marks, so its centre is a mean and needn't be a level. Weight in a distant band can pull a mark far out, and the centre too.", "Densities of states are of both spins, and are converged to about 5%, except beside narrow peaks and in dips. Those at the Fermi level are averaged over about 0.1 eV, so beside a steep edge they take in its tail.", "The rest of the states lies in shells that aren't named, such as most elements' outer s, or in no orbital, as between the atoms. Most metals' empty p shells aren't projected on, so their neighbours' counts and shares take in part of that weight.", "The remaining notes are on the crystal's structure and ground state.", "r²SCAN puts the magnetic metals Cr, Fe and Co too low in energy beside many of their compounds, so one that has been made can seem unstable, most of all where that element is among its competing phases.", "r²SCAN can give a metal moments that are too large, or that the real one lacks, and can choose the wrong order."], "caution": "The crystal's structure or ground state is in some doubt; see the notes after the results.", "structure": {"cell": {"a": 3.874, "c": 4.069}, "sites": [["Mg", "1a", 0, 0, 0], ["Mn", "1c", 0.5, 0.5, 0], ["Fe", "2e", 0, 0.5, 0.5], ["C", "1d", 0.5, 0.5, 0.5]], "relaxed_in": "r²SCAN", "starting_structure": "a calculated one from the Alexandria database"}, "values": {"filled_shells": {"Mn 3d": {"electrons_per_atom": 5.7, "centre_eV": -2.81, "lower_mark_eV": -4.8, "upper_mark_eV": -1.0}, "Fe 3d": {"electrons_per_atom": 6.7, "centre_eV": -2.74, "lower_mark_eV": -5.0, "upper_mark_eV": -0.8}, "C 2p": {"electrons_per_atom": 3.7, "centre_eV": -4.99, "lower_mark_eV": -6.9, "upper_mark_eV": -1.8}}, "states_at_the_fermi_level_per_eV_per_atom": 0.46, "mean_states_per_eV_per_atom_in_ranges_from_the_fermi_level": {"−1.5 to 0 eV": 0.71, "−0.3 to 0 eV": 0.48, "0 to 0.3 eV": 0.46, "0 to 1.5 eV": 0.67}, "shares_at_the_fermi_level_percent": {"Fe 3d": 59, "Mn 3d": 17, "C 2p": 8, "the rest": 17}, "states_at_the_fermi_level_per_eV_per_atom_of_its_element": {"Mn 3d": 0.39, "Fe 3d": 0.67, "C 2p": 0.18}}, "ground_state": {"method": "r²SCAN", "program": "our DFT code", "energy_above_hull_meV_per_atom": 95, "magnetic_order": "antiferromagnetic"}, "notes_on_the_results": {"notes": ["Within 1.5 eV of the Fermi level the density of states, per eV and atom and averaged over about 0.1 eV, is highest (0.98) at −1.10 eV. Within 1.5 eV of the Fermi level it is lowest (0.44) at +0.10 eV.", "The remaining notes are on the crystal's structure and ground state.", "In its magnetic order, a distortion strains the crystal by up to 0.6% and shifts atoms by up to 0.07 Å, which is averaged out in the structure that is given."]}, "run_times": {"this_property": ["Our DFT code, r²SCAN single point with density of states (20 atoms, 8×8×8 k-mesh, 14×14×14 k-mesh for the density of states, spin-polarised): 5.5 min on 16 vCPUs (AMD EPYC)."]}}